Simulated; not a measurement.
{"step": "CCHCHCHCCHCHC* → CHCHCCHCHC* + CHC*", "face": "Pt(111)", "about": "Part of a network of reactions for the thermal atomic layer deposition of Pt on itself. The slab was cut from the crystal at rev-vdW-DF2's lattice (a = 3.954 Å), and is 6.8 Å thick, with its lowest 50% of atoms held. In rev-vdW-DF2's tests of this slab with Cl, CO and an adatom, a finer k-mesh than the energies' moved an energy of adsorption by up to 0.02 eV (1.5%), a wider cell (where the site was the same) by 0.03 eV (1.7%), and more held layers by 0.04 eV (2.7%), where the percentages are of those energies' mean size.", "method": "Plane-wave PAW DFT in our DFT code. rev-vdW-DF2 made the structures and vibrations, from starts that learned potentials proposed, and r²SCAN+rVV10, optB88-vdW and RPBE are single points on those structures. optB88-vdW is close kin to rev-vdW-DF2, so their agreement shows little, and RPBE has no dispersion, so it binds large fragments too weakly. A star marks what is adsorbed. Each fragment is alone in its cell on a clean face, where a film that grows is crowded and rough. Energies are electronic, with no zero-point energy unless they say so. The slab is Pt76, with its lowest 38 atoms held, in a cell of 1.29 nm² by 25 Å, with a dipole correction. Its k-mesh is 2×2 shifted for structures and 3×3 shifted for energies, which are extrapolated from a Gaussian smearing of 0.2 eV. Each energy had a search for lower electronic states. rev-vdW-DF2's also tested for a magnet, and the other methods have spin only where it found one. Wavenumbers are with the slab held still, so by the reduced mass the stretch of a bond to one of its atoms is too low, by up to about half where that atom is much the lighter. Reactants and products are each at their lowest found, and apart, from runs that aren't among those timed here. Atoms count as bonded within 1.22 times the sum of their covalent radii plus 0.1 Å, and hollows of different stacking aren't told apart.", "search": "The learned potential PET-MAD began 18 scans and 40 guesses with the bonds half made, and refined the lowest, which it also tried at 24 other places. Another learned potential climbed from 32 copies of the lowest tops. DFT tried 2 of the lowest paths, and a lower one may exist. Moves between sites and conformers are taken to be faster than the step. One calculator jumped between all these structures, which is the likely cause of any warning on its trajectory's energy.", "known_errors": ["Against 15 barriers of small molecules on Ru, Rh, Ir and NiAl, derived from measurements (three are those of functionals that match molecular beams, one of them RPBE), the mean absolute error was 0.41 eV (46% of the mean size) in rev-vdW-DF2, 0.50 (55%) in r²SCAN+rVV10, 0.35 (39%) in optB88-vdW and 0.16 (18%) in RPBE. On average rev-vdW-DF2 put the 7 from the gas 0.56 eV (77%) too low, the 5 splittings on the surface 0.29 eV (31%) too low and the 3 recombinations 0.28 eV (22%) too high. In rev-vdW-DF2, 29 differences between them of over 0.2 eV (0.87 on average) were 58% off, and 86% had the right sign. So rev-vdW-DF2 missed our pass mark (0.2 eV and 25%, with differences under 50% off and 85% right in sign). RPBE met it. Trends between faces are barely tested. No measured case had a halogen, a precursor or a large ligand, or was on Mo or a silicide.", "A random 162 steps were searched again on PET-MAD alone, about three times as hard and from another seed. In rev-vdW-DF2 its top was over 0.1 eV lower (about 14% of a typical barrier) in 24, and that much higher in 11. Only 10 of the lower ones were converged saddles that lead to the products, and those were at most 0.5 eV lower.", "As a test of the program alone, VASP made r²SCAN+rVV10 single points on the same structures for 1099 steps of smaller fragments without spin. Its barriers differed from our DFT code's by a mean 0.004 eV (0.6% of their mean size), and by at most 0.03."], "outcome": "The top is a saddle that was converged on DFT's forces, with a negative curvature along its mode. DFT relaxations from its two sides gave the structures before and after it. Those could stop at 0.05 eV/Å, so either may be a shelf and no true minimum.", "top_above_the_reactants_eV": {"rev-vdW-DF2": 1.34, "r²SCAN+rVV10": 1.41, "optB88-vdW": 1.21, "RPBE": 1.17, "range": "0.24 eV, 19% of their mean size (0.20 eV without RPBE)"}, "reaction_energy_eV": {"rev-vdW-DF2": 0.69, "r²SCAN+rVV10": 0.62, "optB88-vdW": 0.64, "RPBE": 0.55, "range": "0.14 eV, 22% of their mean size (0.07 eV without RPBE)", "signs": "agree"}, "rates": {"about": "By transition-state theory, at kT/h over the highest in free energy of the top and the two sides, with no tunnelling, diffusion or count of equivalent paths. Where two fragments meet, a constant is per site, and is to be multiplied by both coverages. The adsorbate's atoms vibrate harmonically on a rigid slab, with imaginary modes and those under 50 cm⁻¹ raised to that, which understates the entropy of what is loosely bound.", "°C": [200, 300, 400], "forward": {"rev-vdW-DF2_zero_point_change_to_the_top_eV": -0.11, "rev-vdW-DF2_prefactor_over_the_top_at_300_°C_per_s": "1.9e+13", "log10_rate_constant_per_s": {"rev-vdW-DF2": [0.1, 2.5, 4.1], "r²SCAN+rVV10": [-0.6, 1.9, 3.7], "optB88-vdW": [1.4, 3.6, 5.1], "RPBE": [1.9, 4.0, 5.4], "range": [2.5, 2.1, 1.7], "range_without_RPBE": [2.0, 1.7, 1.4]}}, "backward": {"rev-vdW-DF2_zero_point_change_to_the_top_eV": -0.01, "rev-vdW-DF2_prefactor_over_the_top_at_300_°C_per_s": "4.1e+12", "log10_rate_constant_per_s": {"rev-vdW-DF2": [5.8, 7.0, 7.9], "r²SCAN+rVV10": [4.4, 5.9, 6.9], "optB88-vdW": [6.7, 7.7, 8.5], "RPBE": [6.1, 7.3, 8.1], "range": [2.3, 1.8, 1.6], "range_without_RPBE": [2.3, 1.8, 1.6]}}}, "in_rev-vdW-DF2": {"apart": {"CCHCHCHCCHCHC*": "C to 3 Pt (×2); C to 2 Pt; C to 1 Pt (×2)", "CHC*": "C to 3 Pt; C to 2 Pt", "CHCHCCHCHC*": "C to 3 Pt; C to 1 Pt; C to 2 Pt"}, "along_the_path": {"before": {"eV_against_the_top_on_the_structures_mesh": -1.22, "parting_C9–C11_Å": 1.52, "bonded": "C to 3 Pt (×2); C to 1 Pt (×3)"}, "top": {"eV_against_the_top_on_the_structures_mesh": 0.0, "parting_C9–C11_Å": 2.41, "bonded": "C to 3 Pt (×2); C to 1 Pt (×3)"}, "after": {"eV_against_the_top_on_the_structures_mesh": -0.25, "parting_C9–C11_Å": 3.8, "bonded": "C to 3 Pt (×2); C to 1 Pt (×2); C to 2 Pt"}}, "at_the_top": {"bonds_to_the_slab_Å": {"C1–Pt(s)": [2.01, 2.01, 2.01], "C6–Pt(s)": [1.99], "C9–Pt(s)": [1.97], "C11–Pt(s)": [2.05], "C13–Pt(s)": [1.98, 2.03, 2.22]}, "own_bonds_Å": {"C1–C2": 1.43, "C2–C4": 1.39, "C4–C6": 1.43, "C6–C7": 1.41, "C7–C9": 1.4, "C11–C13": 1.35}, "bader_charge_e": -0.4, "bader_charges_e": {"C1": -0.23, "C2": 0.01, "C4": 0.01, "C6": -0.07, "C7": 0.0, "C9": -0.09, "C11": -0.15, "C13": -0.21}, "work_function_eV": {"clean": 5.95, "with_it": 4.8}, "d_band_centre_of_the_bonded_atoms_when_clean_eV": -2.18, "largest_move_of_a_slab_atom_Å": 0.22, "wavenumbers_cm-1": "285i 94 159 194 254 317 367 373 407 423 431 441 462 473 517 533 593 628 713 739 776 830 864 907 1029 1083 1148 1178 1229 1248 1349 1365 1419 1443 2975 3020 3046 3047 3162", "structure_Å": "C1 0.00 0.00 1.21; C2 0.26 -0.37 2.57; H3 -0.13 0.29 3.35; C4 0.93 -1.52 2.96; H5 1.00 -1.69 4.04; C6 1.51 -2.54 2.15; C7 1.95 -3.72 2.77; H8 1.92 -3.75 3.87; C9 2.42 -4.87 2.11; H10 2.74 -5.72 2.71; C11 4.69 -4.08 1.95; H12 4.79 -3.56 2.90; C13 5.35 -4.98 1.20; Pt(s) -0.82 -1.40 0.03; Pt(s) -1.07 1.37 0.21; Pt(s) 1.61 0.37 0.06; Pt(s) 1.74 -2.41 0.17; Pt(s) 2.16 -5.22 0.19; Pt(s) 4.31 -3.38 0.06; Pt(s) 4.72 -6.48 0.08; Pt(s) 7.04 -4.69 0.11"}}, "run_times": ["a search for a fragment's poses with the learned potential PET-MAD (89 atoms): 1,067 s on 16 vCPUs (AMD EPYC).", "a search for a step's saddles with the learned potential PET-MAD (89 atoms): 1,218 s on 16 vCPUs (AMD EPYC).", "rev-vdW-DF2 search for a saddle and its ends in our DFT code, with the learned potential PET-MAD choosing the steps (89 atoms): 961 s on 16 vCPUs (AMD EPYC).", "rev-vdW-DF2 relaxation of a slab in our DFT code (76 atoms): 85 s on 16 vCPUs (Intel Xeon).", "rev-vdW-DF2 single point on a slab in our DFT code, with a search for lower electronic states, 3 runs (76 to 89 atoms): 26 to 611 s each on 16 vCPUs (AMD EPYC, Intel Xeon).", "r²SCAN+rVV10 single point on a slab in our DFT code, with a search for lower electronic states, 2 runs (76 to 89 atoms): 201 to 749 s each on 16 vCPUs (AMD EPYC, Intel Xeon).", "optB88-vdW single point on a slab in our DFT code, with a search for lower electronic states, 2 runs (76 to 89 atoms): 106 to 197 s each on 16 vCPUs (AMD EPYC, Intel Xeon).", "RPBE single point on a slab in our DFT code, with a search for lower electronic states, 2 runs (76 to 89 atoms): 77 to 88 s each on 16 vCPUs (Intel Xeon).", "searches for saddles and their ends with a learned potential, and not DFT (89 atoms): 33 s on one shared H100.", "rev-vdW-DF2 force constants of an adsorbate by finite differences in our DFT code, 3 runs (89 atoms): 498 to 916 s each on 16 vCPUs (AMD EPYC, Intel Xeon)."]}